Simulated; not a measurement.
{"material": "amorphous Si₆₃Y₂₅Al₁₂ oxide", "nominal_atomic_percent": {"Al": 4.26, "O": 64.48, "Si": 22.38, "Y": 8.88}, "how_its_cells_were_made": "The learned potential PET-MAD-S 1.6 cooled 6 melts of about 100 atoms (starting temperature 3900 to 4200 K) at 85 to 92 K/ps, with its pressure corrected to DFT's, to 45% of their starting temperature, and then to 300 K in a few ps. VASP, in r²SCAN+rVV10 without spin, then relaxed each glass's atoms and volume at 0 K. Springs kept the hot anions from pairing. So fast a quench leaves more disorder than a real glass has, and the composition may really crystallise or unmix.", "cell": "Number 4 of 6. One cell's values scatter about the glass's.", "atoms_in_the_cell": {"Al": 4, "O": 62, "Si": 22, "Y": 8}, "structure": {"method": "A learned potential's quench, last relaxed in r²SCAN+rVV10 by our DFT code.", "cubic_cell_side_angstrom": 10.868, "positions_angstrom": {"Al": [[1.73, 2.19, 5.55], [7.26, 3.86, 4.76], [1.01, 4.09, 2.41], [1.04, 3.91, 8.34]], "O": [[6.6, 4.37, 3.21], [1.84, 2.59, 1.99], [7.72, 5.71, 1.43], [0.27, 2.01, 4.64], [3.34, 2.89, 5.21], [8.37, 7.44, 6.31], [6.04, 4.45, 9.93], [4.77, 2.16, 9.6], [7.16, 8.36, 8.38], [2.15, 0.64, 6.12], [4.75, 7.17, 5.73], [2.31, 2.73, 8.62], [10.63, 8.12, 8.25], [5.38, 1.9, 3.68], [5.75, 3.61, 5.61], [6.28, 6.96, 3.34], [1.52, 8.67, 0.79], [0.28, 1.54, 0.11], [0.45, 6.61, 2.03], [5.23, 1.17, 6.27], [0.87, 5.65, 8.39], [10.73, 9.0, 2.91], [7.23, 1.08, 1.87], [7.93, 0.53, 8.69], [10.84, 8.86, 5.68], [2.15, 5.83, 5.4], [8.73, 2.31, 0.03], [7.68, 8.58, 0.04], [1.51, 0.01, 1.82], [5.75, 2.87, 1.15], [4.95, 5.68, 1.53], [10.41, 3.83, 1.27], [8.16, 5.05, 5.54], [1.8, 9.41, 7.6], [4.58, 0.5, 1.6], [10.78, 6.87, 10.5], [9.01, 6.28, 8.65], [5.52, 9.71, 9.83], [0.39, 4.51, 3.98], [9.11, 1.73, 6.4], [9.99, 9.87, 0.66], [2.88, 8.54, 4.32], [3.56, 0.31, 8.36], [8.55, 2.85, 4.07], [7.86, 10.3, 6.41], [9.26, 0.38, 4.02], [4.13, 9.59, 6.47], [5.49, 9.24, 4.26], [10.58, 3.53, 9.37], [2.52, 5.01, 2.4], [4.16, 5.3, 8.25], [7.65, 9.01, 2.72], [5.14, 8.62, 1.65], [2.62, 6.44, 0.28], [10.55, 6.01, 5.92], [6.63, 5.89, 7.77], [2.71, 1.0, 10.68], [1.05, 3.67, 6.52], [3.61, 4.02, 0.12], [5.56, 7.02, 9.91], [10.28, 10.6, 7.62], [9.27, 7.05, 3.92]], "Si": [[7.83, 6.98, 7.77], [8.82, 0.4, 7.31], [10.59, 6.65, 8.88], [5.06, 3.38, 10.63], [5.53, 5.67, 8.97], [9.57, 1.73, 4.79], [9.06, 6.3, 5.32], [6.11, 8.54, 2.92], [2.87, 10.46, 7.04], [4.25, 8.56, 5.13], [6.35, 5.71, 2.33], [10.24, 2.87, 10.76], [1.17, 7.05, 0.68], [0.42, 9.7, 1.58], [3.44, 5.29, 1.14], [0.22, 9.25, 7.22], [6.46, 8.37, 9.9], [4.87, 2.27, 5.19], [3.26, 1.65, 9.26], [0.82, 4.93, 5.46], [5.68, 1.48, 2.13], [1.62, 1.4, 1.0]], "Y": [[6.0, 10.58, 7.62], [8.19, 0.07, 0.11], [1.02, 7.53, 4.17], [4.14, 5.23, 6.13], [9.04, 7.55, 1.62], [8.83, 9.33, 4.61], [8.14, 3.34, 1.86], [3.81, 9.76, 0.56]]}}, "density": {"method": "The volume that VASP's r²SCAN+rVV10 gave after the learned potential's quench.", "known_error": "It was 4% from the measured density (root mean square) in 45 oxide glasses and dense films.", "g_per_cm3": 3.14}, "thermal_conductivity": {"method": "Calculated by the harmonic theory of Allen and Feldman, in r²SCAN+rVV10 without spin, by our plane-wave PAW DFT code. That relaxed the cell's atoms again at its volume, to 0.003 eV/Å, and found its force constants by perturbation theory, at 500 eV and Γ. They were interpolated to 4×4×4 wavevectors, with the long-ranged forces of the Born charges. A mode's diffusivity sums its couplings to the others by the heat flux, and we gave that sum's delta function a Gaussian's standard deviation of 1.4 meV, which is four spacings of the lower half of the modes. The modes have Bose–Einstein statistics, and the structure is frozen at every temperature. Anharmonicity, the long free paths of sound waves, any electrons' heat and a film's interfaces are left out.", "known_error": "It usually reads low, and it failed its check on films. For about 55 bulk oxide glasses at room temperature, it gave a median 0.8 of the measured value, and 0.65 to 1.1 for eight in ten. About a quarter of those were measured as diffusivities, which we multiplied by our own heat capacities. For 19 oxide and nitride films the median was 0.8 too, but that range was 0.5 to 1.6, and it predicted the changes between one laboratory's films no better than assuming none. In–Zn and In–Ga–Zn oxides read 0.45 to 0.75, and no oxide of Hf or Zr could be checked. Other temperatures are nearly unchecked, and the cold values can be much lower still, as Si₃N₄'s was at 100 K.", "at_300_k_w_per_m_k": 0.8, "along_x_y_and_z_at_300_k_w_per_m_k": [0.799, 0.843, 0.758], "by_temperature_w_per_m_k": {"100 K": 0.409, "150 K": 0.561, "200 K": 0.666, "250 K": 0.743, "300 K": 0.8, "400 K": 0.879, "500 K": 0.928, "600 K": 0.96}}, "dielectric_response": {"method": "Perturbation theory in r²SCAN+rVV10 by our DFT code, on a shifted 2×2×2 mesh, with the ions' part from the harmonic modes at Γ. One soft mode can dominate that part in a cell.", "known_error": "These weren't themselves checked against measurements. In 356 oxide cells both constants were a median 2% above those of a method in VASP, whose static constant erred by about 25% against measured oxides. That one was 1.6 to 1.8 times too high for five of nine films with much La or Zr, and only 0.4 to 0.6 of the four highest measured constants, those of Nb₂O₅, SrTa₂O₆, LaLuO₃ and a bismuth borate.", "electronic_dielectric_constant": 2.66, "static_dielectric_constant": 7.95, "mean_born_charges_e": {"Al": 2.85, "O": -1.79, "Si": 3.2, "Y": 3.62}}, "run_times": ["r²SCAN+rVV10 relaxation, perturbation theory with a field and Allen–Feldman sums in our DFT code (96 atoms): 429 s on 16 vCPUs (AMD EPYC)."]}